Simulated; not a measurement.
{"formula": "CaFeSn2O6", "space_group": "P4_2/nmc", "property": "band gap and magnetic moments under pressure", "method": {"name": "r²SCAN+U (U = 2.5 eV on Fe), from cells of slightly less and more volume with the shape and atoms relaxed, at 0 K", "program": "dft", "known_error": "In our tests of r²SCAN on nine mostly stiff crystals without moments, the gap's dE/d ln V was on average 1.0 eV from the measured one and its dE/dP 7 meV per GPa, though a soft crystal's error per GPa can be many times that, and those tests say nothing of a magnet's slopes."}, "notes": ["The slopes leave out spin–orbit coupling, which can change them.", "The remaining notes are on the crystal's structure and ground state.", "In our tests on oxides, the gap in r²SCAN with a U missed measured ones by 0.5 eV on average, and was about as often too wide as too narrow.", "r²SCAN+U can choose the wrong magnetic order, or give one to a crystal that really has none."], "caution": "The crystal's structure or ground state is in some doubt; see the notes after the results.", "values": {"gap_slope_with_pressure_meV_per_GPa": 32.3, "gap_slope_with_log_volume_eV": -5.96, "least_direct_gap_slope_with_log_volume_eV": -5.97, "log_moment_slope_with_log_volume": 0.0, "hydrostatic_bulk_modulus_GPa": 184}, "structure": {"origin_choice": 2, "cell": {"a": 7.767, "c": 7.843}, "sites": [["Ca", "4d", 0.25, 0.25, 0.2203], ["Fe", "2a", 0.75, 0.25, 0.75], ["Fe", "2b", 0.75, 0.25, 0.25], ["Sn", "8e", 0, 0, 0], ["O", "8f", 0.0635, 0.9365, 0.25], ["O", "8g", 0.25, 0.0679, 0.9602], ["O", "8g", 0.25, 0.5454, 0.5844]], "relaxed_in": "r²SCAN+U (U = 2.5 eV on Fe)", "starting_structure": "a calculated one from the Open Quantum Materials Database"}, "ground_state": {"method": "r²SCAN+U", "program": "dft", "energy_above_hull_meV_per_atom": 6, "band_gap_eV": 1.04, "band_gap_with_spin_orbit_eV": 1.04, "magnetic_order": "ferromagnetic", "kind_of_order_is_decided_in_this_method": false}, "notes_on_the_results": {"notes": ["With 2% less and more volume (steps of 0.02 in ln V), and the shape and atoms relaxed, in the same magnetic order, the pressure changes by +3.86 and −3.52 GPa, which is a bulk modulus of 184 GPa. Each 1% of volume changes a by 0.32% and c by 0.35%.", "The r²SCAN+U gap changes by +122 meV when squeezed and by −116 meV when stretched, so dE/d ln V is −5.96 eV and dE/dP is 32.3 meV per GPa.", "The least direct gap changes by +122 meV when squeezed and by −117 meV when stretched, so its dE/d ln V is −5.97 eV and its dE/dP is 32.4 meV per GPa.", "The integral of the spin density's size, which is 0.40 μB per atom, changes by 0.00% when squeezed and by 0.00% when stretched, so d ln m/d ln V is 0.00. The net moment doesn't change.", "The remaining notes are on the crystal's structure and ground state.", "The lowest calculated mixture of competing phases rests on the fitted energy of Fe, with which that metal's compounds are usually off by 0.1 eV for each of its atoms, and seldom by over 0.3. Alloys and other metal-rich compounds of Fe are left out in r²SCAN+U, and one of them might lower the mixture.", "The magnetic order is undecided, since the lowest states are too close to rank with confidence.", "The gap depends on the order: in r²SCAN+U and on the same k-points, another state, with opposed spins and no net moment, has a gap that is 0.09 eV wider."]}, "run_times": {"this_property": ["r²SCAN+U relaxation in a fixed cell, 5 runs (40 atoms, 5×5×5 k-mesh, spin-polarised): from 40 s (2 steps) to 54 s (3 steps) on 16 vCPUs (AMD EPYC), summing to 3.8 min.", "r²SCAN+U single point with band energies, 3 runs (40 atoms, 5×5×5 k-mesh, spin-polarised): from 34 s (bands at 22 k-points) to 55 s (bands at 26 k-points) on 16 vCPUs (AMD EPYC), summing to 2.3 min.", "Together these used 98 vCPU-minutes."]}}